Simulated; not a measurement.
{"series": "Exchange of Cp in MCp2 with HF, in the gas", "what_changes": "the central atom, M", "about": "These values are gathered from the members' own records, and the series may have further members that aren't given here. A pair of members is compared in the methods that have both. The methods disagree on it if two put it in opposite orders, each by more than any stated margin, and it's otherwise too close to tell if one is within that margin. Signs are counted likewise. A percentage is null where the mean size is within the margin. Agreement between methods doesn't show that they're right.", "quantities": [{"quantity": "the reaction's enthalpy at 298 K, in kJ/mol", "methods_and_checks": ["Single points, in Gaussian bases, on PBE0-D3(BJ) structures, with shared vibrational and spin–orbit terms. CCSD(T) is in a triple-zeta basis, with MP2's correction to quadruple zeta. A member may never have been made. The check that follows covers only the members that are marked as within it. On 30 measured exchange enthalpies (nearly all the mean, per ligand, of replacing all of a centre's halides, methyls or hydrides with HF or water), ωB97M-V is off by a mean of 5 kJ/mol (11%), and passes the marks that were set beforehand."], "members": [{"member": "MgCp2", "ωB97M-V": -26.0, "PBE0-D3(BJ)": -18.6, "r²SCAN-D4": -22.3, "ωB97M(2)": -24.1, "CCSD(T)": -26.6}, {"member": "SrCp2", "ωB97M-V": 0.9, "PBE0-D3(BJ)": 3.4, "r²SCAN-D4": -3.6, "ωB97M(2)": 5.4, "CCSD(T)": 8.8}, {"member": "VCp2", "ωB97M-V": 75.2, "PBE0-D3(BJ)": 76.0, "r²SCAN-D4": 69.4, "ωB97M(2)": 85.5, "CCSD(T)": 84.7}, {"member": "CrCp2", "note": "ωB97M-V's reaction energy is 39 kJ/mol below CCSD(T)'s 87 (both electronic), so the main value is unsure. In ωB97M-V the quintet of CrCp2 is only 20 kJ/mol higher, which is too little to be sure of its spin. The DFT code warned of CrCp2 in CCSD(T) (reference not lowest), so that method's value is less sure. Its own record has more doubts.", "ωB97M-V": 48.3, "PBE0-D3(BJ)": 47.5, "r²SCAN-D4": 73.7, "ωB97M(2)": 114.6, "CCSD(T)": 87.3}, {"member": "MnCp2", "note": "The methods disagree on the spin of MnCp2: the doublet is lower in r²SCAN-D4 and ωB97M(2). Every value is for the sextet. ", "ωB97M-V": -12.9, "PBE0-D3(BJ)": -15.1, "r²SCAN-D4": -22.5, "ωB97M(2)": -10.3, "CCSD(T)": -8.5}, {"member": "FeCp2", "note": "ωB97M-V's reaction energy is 78 kJ/mol below CCSD(T)'s 156 (both electronic), so the main value is unsure. CCSD(T) is unsure for FeCp2, whose T1 diagnostic is 0.045. Its own record has more doubts.", "ωB97M-V": 69.2, "PBE0-D3(BJ)": 55.8, "r²SCAN-D4": 121.7, "ωB97M(2)": 279.8, "CCSD(T)": 147.5}, {"member": "RuCp2", "ωB97M-V": 252.2, "PBE0-D3(BJ)": 257.0, "r²SCAN-D4": 238.7, "ωB97M(2)": 280.4, "CCSD(T)": 269.6}, {"member": "OsCp2", "ωB97M-V": 253.3, "PBE0-D3(BJ)": 255.2, "r²SCAN-D4": 226.3, "ωB97M(2)": 274.9, "CCSD(T)": 252.3}, {"member": "CoCp2", "note": "ωB97M-V's reaction energy is 70 kJ/mol below CCSD(T)'s 119 (both electronic), so the main value is unsure. In ωB97M-V the quartet of CoCp2 is only 11 kJ/mol higher, which is too little to be sure of its spin. CCSD(T) is unsure for CoCp2, whose T1 diagnostic is 0.043. Its own record has more doubts.", "ωB97M-V": 46.6, "PBE0-D3(BJ)": 52.4, "r²SCAN-D4": 93.0, "ωB97M(2)": 187.3, "CCSD(T)": 117.1}, {"member": "NiCp2", "note": "ωB97M-V's reaction energy is 25 kJ/mol below CCSD(T)'s 82 (both electronic), so the main value is unsure. The DFT code warned of NiCpF in CCSD(T) (reference not lowest), so that method's value is less sure. Its own record has more doubts.", "ωB97M-V": 57.3, "PBE0-D3(BJ)": 61.0, "r²SCAN-D4": 66.4, "ωB97M(2)": 93.1, "CCSD(T)": 82.7}], "agreement": {"margin": 4.0, "all methods": {"on_each_member's_sign": {"agree": 9, "disagree": 0, "too_close_to_tell": 1}, "on_each_pair's_order": {"agree": 32, "disagree": 8, "too_close_to_tell": 5}}, "PBE0-D3(BJ) against ωB97M-V": {"on_each_member's_sign": {"agree": 9, "disagree": 0, "too_close_to_tell": 1}, "on_each_pair's_order": {"agree": 40, "disagree": 1, "too_close_to_tell": 4}, "mean_difference": 1.05, "mean_absolute_difference_as_percent_of_the_mean_size": 5.1, "mean_absolute_difference_in_changes_between_members_as_percent_of_their_mean_size": 5.8}, "r²SCAN-D4 against ωB97M-V": {"on_each_member's_sign": {"agree": 9, "disagree": 0, "too_close_to_tell": 1}, "on_each_pair's_order": {"agree": 36, "disagree": 5, "too_close_to_tell": 4}, "mean_difference": 7.67, "mean_absolute_difference_as_percent_of_the_mean_size": 23.5, "mean_absolute_difference_in_changes_between_members_as_percent_of_their_mean_size": 28.3}, "ωB97M(2) against ωB97M-V": {"on_each_member's_sign": {"agree": 9, "disagree": 0, "too_close_to_tell": 1}, "on_each_pair's_order": {"agree": 35, "disagree": 7, "too_close_to_tell": 3}, "mean_difference": 52.2, "mean_absolute_difference_as_percent_of_the_mean_size": 62.1, "mean_absolute_difference_in_changes_between_members_as_percent_of_their_mean_size": 67.2}, "CCSD(T) against ωB97M-V": {"on_each_member's_sign": {"agree": 9, "disagree": 0, "too_close_to_tell": 1}, "on_each_pair's_order": {"agree": 37, "disagree": 4, "too_close_to_tell": 4}, "mean_difference": 25.1, "mean_absolute_difference_as_percent_of_the_mean_size": 30.2, "mean_absolute_difference_in_changes_between_members_as_percent_of_their_mean_size": 30.0}}}, {"quantity": "the saddle point's enthalpy over the separate reactants at 298 K, in kJ/mol", "methods_and_checks": ["Single points, in Gaussian bases, on PBE0-D3(BJ) structures, with shared vibrational and spin–orbit terms. CCSD(T) is in a triple-zeta basis, with MP2's correction to quadruple zeta. A member may never have been made. The check that follows covers only the members that are marked as within it. A check on 9 measured activation energies (of β-hydride elimination from alkyls of B, Al and Ga, and of the decay of SiH4, Si2H6 and GeH4) missed its marks, as only 5 gave a saddle in PBE0. With ωB97M-V added for such saddles, 9 of the same cases give one, and ωB97M-V is off by a mean of 10 kJ/mol (6.3%), and most on Si2H6, whose saddle lies under its products. Its changes between like molecules are 83% off, and too few are clear for a verdict. Any complex of the two reactants isn't calculated here. Where a Lewis acid meets a base such as NH3 or H2O, the barrier from their complex can be higher by 100 kJ/mol or more."], "members": [{"member": "MgCp2", "note": "The saddle lies below the separate reactants, which first bind to each other.", "ωB97M-V": -24.4, "PBE0-D3(BJ)": -30.8, "r²SCAN-D4": -42.6, "ωB97M(2)": -19.6, "CCSD(T)": -16.2}, {"member": "SrCp2", "note": "The saddle lies below the separate reactants, which first bind to each other. In enthalpy the saddle lies below the separate products, so parting those takes more than this barrier.", "ωB97M-V": -35.2, "PBE0-D3(BJ)": -42.9, "r²SCAN-D4": -59.1, "ωB97M(2)": -32.7, "CCSD(T)": -31.4}, {"member": "VCp2", "note": "In enthalpy the saddle lies below the separate products, so parting those takes more than this barrier.", "ωB97M-V": 66.0, "PBE0-D3(BJ)": 59.6, "r²SCAN-D4": 44.2, "ωB97M(2)": 77.7, "CCSD(T)": 80.3}, {"member": "CrCp2", "note": "The saddle is a triplet, and leads to products of that spin or to their complex. Reaching the quintet product needs a change of spin, and a saddle in that spin may lie lower. ωB97M-V's reaction energy is 39 kJ/mol below CCSD(T)'s 87 (both electronic), so the main value is unsure. In ωB97M-V the quintet of CrCp2 is only 20 kJ/mol higher, which is too little to be sure of its spin. The DFT code warned of CrCp2 in CCSD(T) (reference not lowest), so that method's value is less sure. Its own record has more doubts.", "ωB97M-V": 100.2, "PBE0-D3(BJ)": 92.6, "r²SCAN-D4": 73.2, "ωB97M(2)": 121.1, "CCSD(T)": 118.2}, {"member": "MnCp2", "note": "The saddle lies below the separate reactants, which first bind to each other. The methods disagree on the spin of MnCp2: the doublet is lower in r²SCAN-D4 and ωB97M(2). Every value is for the sextet. ", "ωB97M-V": -4.7, "PBE0-D3(BJ)": -14.0, "r²SCAN-D4": -27.3, "ωB97M(2)": 1.9, "CCSD(T)": 3.8}, {"member": "FeCp2", "note": "The saddle is a singlet, and leads to products of that spin or to their complex. Reaching the quintet product needs a change of spin, and a saddle in that spin may lie lower. ωB97M-V's reaction energy is 78 kJ/mol below CCSD(T)'s 156 (both electronic), so the main value is unsure. In ωB97M-V, the saddle is a mixture of spins (⟨S²⟩ is 0.74, against 0.00 for a pure singlet), and its energy isn't corrected for that. The DFT code warned of the saddle in r²SCAN-D4 (changed spin), so that method's value is less sure. CCSD(T) is unsure for FeCp2, whose T1 diagnostic is 0.045. CCSD(T) is unsure for the saddle, whose T1 diagnostic is 0.055. Its own record has more doubts.", "ωB97M-V": 162.9, "PBE0-D3(BJ)": 155.6, "r²SCAN-D4": 152.9, "ωB97M(2)": 297.2, "CCSD(T)": 232.0}, {"member": "RuCp2", "note": "In enthalpy the saddle lies below the separate products, so parting those takes more than this barrier.", "ωB97M-V": 183.7, "PBE0-D3(BJ)": 174.3, "r²SCAN-D4": 145.3, "ωB97M(2)": 193.5, "CCSD(T)": 195.6}, {"member": "OsCp2", "note": "In enthalpy the saddle lies below the separate products, so parting those takes more than this barrier.", "ωB97M-V": 200.1, "PBE0-D3(BJ)": 188.3, "r²SCAN-D4": 159.1, "ωB97M(2)": 207.1, "CCSD(T)": 207.2}, {"member": "CoCp2", "note": "The saddle is a doublet, and leads to products of that spin or to their complex. Reaching the quartet product needs a change of spin, and a saddle in that spin may lie lower. ωB97M-V's reaction energy is 70 kJ/mol below CCSD(T)'s 119 (both electronic), so the main value is unsure. In ωB97M-V the quartet of CoCp2 is only 11 kJ/mol higher, which is too little to be sure of its spin. CCSD(T) is unsure for CoCp2, whose T1 diagnostic is 0.043. CCSD(T) is unsure for the saddle, whose T1 diagnostic is 0.050. Its own record has more doubts.", "ωB97M-V": 85.1, "PBE0-D3(BJ)": 78.4, "r²SCAN-D4": 69.7, "ωB97M(2)": 144.7, "CCSD(T)": 123.5}, {"member": "NiCp2", "note": "ωB97M-V's reaction energy is 25 kJ/mol below CCSD(T)'s 82 (both electronic), so the main value is unsure. The DFT code warned of the saddle in CCSD(T) (large singles), so that method's value is less sure. Its own record has more doubts.", "ωB97M-V": 65.5, "PBE0-D3(BJ)": 59.7, "r²SCAN-D4": 50.1, "ωB97M(2)": 103.3, "CCSD(T)": 99.2}], "agreement": {"margin": 4.0, "all methods": {"on_each_member's_sign": {"agree": 9, "disagree": 0, "too_close_to_tell": 1}, "on_each_pair's_order": {"agree": 41, "disagree": 3, "too_close_to_tell": 1}}, "PBE0-D3(BJ) against ωB97M-V": {"on_each_member's_sign": {"agree": 10, "disagree": 0}, "on_each_pair's_order": {"agree": 44, "disagree": 0, "too_close_to_tell": 1}, "mean_difference": -7.84, "mean_absolute_difference_as_percent_of_the_mean_size": 8.5, "mean_absolute_difference_in_changes_between_members_as_percent_of_their_mean_size": 2.0}, "r²SCAN-D4 against ωB97M-V": {"on_each_member's_sign": {"agree": 10, "disagree": 0}, "on_each_pair's_order": {"agree": 42, "disagree": 1, "too_close_to_tell": 2}, "mean_difference": -23.4, "mean_absolute_difference_as_percent_of_the_mean_size": 25.2, "mean_absolute_difference_in_changes_between_members_as_percent_of_their_mean_size": 11.4}, "ωB97M(2) against ωB97M-V": {"on_each_member's_sign": {"agree": 9, "disagree": 0, "too_close_to_tell": 1}, "on_each_pair's_order": {"agree": 41, "disagree": 3, "too_close_to_tell": 1}, "mean_difference": 29.5, "mean_absolute_difference_as_percent_of_the_mean_size": 31.8, "mean_absolute_difference_in_changes_between_members_as_percent_of_their_mean_size": 39.0}, "CCSD(T) against ωB97M-V": {"on_each_member's_sign": {"agree": 9, "disagree": 0, "too_close_to_tell": 1}, "on_each_pair's_order": {"agree": 41, "disagree": 3, "too_close_to_tell": 1}, "mean_difference": 21.3, "mean_absolute_difference_as_percent_of_the_mean_size": 23.0, "mean_absolute_difference_in_changes_between_members_as_percent_of_their_mean_size": 21.3}}}]}